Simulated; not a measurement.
{"formula": "Fe2VSi", "space_group": "Fm-3m", "property": "thermal expansion", "method": {"name": "the quasi-harmonic approximation to first order (Grüneisen's relation), by finite displacements in r²SCAN", "program": "The DFT code for the forces and stresses, with our own scripts for the phonons and their sums", "known_error": "In our test of r²SCAN on 24 metals, mostly elements, the mean coefficient near 300 K was typically 10% from the measured one, and nine in ten were within 27%."}, "notes": ["The phonons are frozen waves at 6 special wavevectors, in supercells of up to 24 atoms, with the crystal pulled and pushed by up to 0.8%.", "The modes and the stiffness are kept as at 0 K, so above 300 K a real crystal's coefficient usually rises further than these do.", "The full quasi-harmonic approximation, which lets the crystal soften as it swells and here, as a simplification, takes each frequency as a straight line in the strain, is no surer than the first order.", "The listed modes are at the volume of 0 K, and their Grüneisen parameters are for pressure from all sides. A single mode's is less sure than a group's, above all at a low frequency.", "Left out are defects, melting and other changes of phase, and any anharmonicity beyond the modes' shift with strain.", "The spins are held in their order of 0 K at every temperature, so the change of volume as that order is lost, as in Invar, is left out too, as is their heat capacity.", "In our test the first-order coefficient in plain r²SCAN was 15% too low for Ti, and 11% for Cu.", "In our test of r²SCAN on magnetic metals, the mean coefficient was 1% too high for Fe, 18% too high for Co, 19% too low for Ni (against values from memory), and 2.4 times the measured one for Cr, which is near its Néel point.", "A mean coefficient is over the directions, and at one temperature unless a range is named. The bulk moduli are Reuss's bound. Those at 0 and 300 K are the static lattice's at those temperatures' volumes, so they have only the softening that comes from swelling. The modes are grouped by frequency, and their Grüneisen parameters are weighted by heat capacity. Those, the thermal pressures and any compliances are at the volume of 0 K with zero-point motion, and the mean coefficient is the thermal pressure over three times the modulus there.", "Wavevectors q are in the reciprocal axes of the conventional cell.", "The remaining notes are on the crystal's structure and ground state.", "r²SCAN can give a metal moments that are too large, or that the real one lacks, and can choose the wrong order."], "caution": "The crystal's structure or ground state is in some doubt; see the notes after the results.", "structure": {"cell": {"a": 5.629}, "sites": [["Fe", "8c", 0.25, 0.25, 0.25], ["V", "4a", 0, 0, 0], ["Si", "4b", 0.5, 0.5, 0.5]], "relaxed_in": "r²SCAN", "starting_structure": "a calculated one from the Materials Project"}, "values": {"mean_linear_expansion_at_300_K_1e-6_per_K": 8.5, "mean_linear_expansion_by_temperature_1e-6_per_K": {"100 K": 3.4, "200 K": 7.2, "300 K": 8.5, "400 K": 9.0, "500 K": 9.3, "700 K": 9.5, "1000 K": 9.6, "1300 K": 9.7}, "mean_linear_expansion_from_300_to_1000_K_1e-6_per_K": 9.4, "fully_quasi_harmonic_expansion_at_300_K_1e-6_per_K": 8.9, "mean_gruneisen_parameter_at_300_K": 1.56, "mean_frequency_by_third_of_the_modes_cm-1": {"lowest": 183, "middle": 254, "highest": 346}, "gruneisen_parameter_by_third_of_the_modes": {"lowest": 1.4, "middle": 1.6, "highest": 1.8}, "part_of_mean_expansion_by_third_of_the_modes_1e-6_per_K": {"lowest": 2.6, "middle": 2.9, "highest": 3.0}, "thermal_pressure_at_300_K_MPa_per_K": 5.1, "zero_point_swelling_percent_of_volume": 0.57, "volume_at_300_K_Å3_per_atom": 11.26, "density_at_300_K_g_per_cm3": 7.03, "static_bulk_modulus_GPa": 206, "bulk_modulus_at_0_K_GPa": 200, "bulk_modulus_at_300_K_GPa": 196, "heat_capacity_at_constant_pressure_at_300_K_J_per_K_mol_atoms": 22.3, "specific_heat_at_300_K_J_per_g_K": 0.468, "electrons_part_of_heat_capacity_J_per_K_mol_atoms": 0.3, "calculated_wavevectors": [{"at": "q = (1/3, 1/3, 0)", "percent_of_zone": 14.8, "modes_as_cm-1_and_gruneisen_parameter": [[85, 0.2], [117, 1.3], [183, 1.32], [228, 1.51], [244, 1.65], [253, 1.56], [254, 1.87], [263, 1.67], [306, 1.47], [344, 1.86], [360, 1.79], [368, 1.86]]}, {"at": "q = (1, 1/3, 0)", "percent_of_zone": 14.8, "modes_as_cm-1_and_gruneisen_parameter": [[178, 1.65], [204, 1.2], [209, 1.47], [212, 1.8], [224, 1.4], [241, 1.3], [244, 1.25], [250, 1.46], [296, 1.85], [366, 1.86], [375, 2.09], [383, 1.93]]}, {"at": "q = (2/3, 1/3, 1/3)", "percent_of_zone": 29.6, "modes_as_cm-1_and_gruneisen_parameter": [[175, 1.3], [176, 1.33], [191, 1.21], [213, 1.6], [238, 1.4], [248, 1.64], [266, 1.8], [287, 1.69], [291, 1.58], [348, 1.98], [353, 1.9], [378, 1.84]]}, {"at": "q = (2/3, 1/3, 0)", "percent_of_zone": 29.6, "modes_as_cm-1_and_gruneisen_parameter": [[169, 1.5], [170, 1.23], [209, 1.22], [229, 1.46], [247, 1.7], [249, 1.66], [255, 1.53], [265, 1.6], [292, 1.64], [355, 1.99], [364, 1.91], [372, 1.87]]}, {"at": "q = (1/3, 0, 0)", "percent_of_zone": 7.4, "modes_as_cm-1_and_gruneisen_parameter": [[90, 1.3], [90, 1.3], [144, 2.3], [241, 1.69], [241, 1.69], [261, 1.94], [261, 1.94], [279, 1.83], [298, 1.35], [351, 1.89], [351, 1.89], [370, 1.68]]}, {"at": "X", "percent_of_zone": 3.7, "modes_as_cm-1_and_gruneisen_parameter": [[183, 1.65], [193, 1.37], [193, 1.37], [209, 1.71], [209, 1.71], [239, 1.23], [248, 1.37], [248, 1.37], [333, 1.63], [361, 2.0], [361, 2.0], [395, 2.29]]}]}, "measured": ["Measured: volume 11.15 Å³/atom (diffraction)."], "ground_state": {"method": "r²SCAN", "program": "dft", "energy_above_hull_meV_per_atom": 0, "magnetic_order": "antiferromagnetic"}, "notes_on_the_results": {"notes": ["As a check, a set that samples the zone more coarsely (3 special wavevectors, in supercells of up to 16 atoms) gives a mean coefficient of 8.2 × 10⁻⁶/K and a mean Grüneisen parameter of 1.51, both at 300 K. Both sets were chosen from the lattice alone, since none of the learned potentials could guide the choice.", "In the coarser set of wavevectors, the Grüneisen parameters of the groups of modes differ by up to 0.09, and their mean frequencies by up to 3%.", "No mode at these wavevectors has a negative Grüneisen parameter.", "In DFT the crystal has no imaginary mode at the wavevectors that were calculated for these numbers, at the volume that it has at rest. The electrons are smeared by 0.25 eV, which can hide an instability that comes from states near the Fermi level. But in the learned potential PET-OMat, which relaxes the structure in place of DFT, the crystal has an imaginary mode of 29i cm⁻¹ at rest or under a slight strain. None of the distortions that DFT tried, which a separate search in learned potentials chose and which were frozen in with nothing relaxed, lowers its energy by as much as 0.3 meV per atom. If it has a very soft mode after all, so few wavevectors miss what that adds.", "A separate calculation of its harmonic spectrum, by frozen waves, found no imaginary mode at its own wavevectors.", "The remaining notes are on the crystal's structure and ground state.", "In its magnetic order, a distortion strains the crystal by up to 2.4%, which is averaged out in the structure that is given."]}, "run_times": {"this_property": ["The learned potential PET-OMat, relaxation, and quasi-harmonic phonons in supercells (4-atom unit cell): 55 s on 4 vCPUs (AMD EPYC).", "The learned potential PET-OMat, search for soft phonons and shears in small supercells, with nothing relaxed (8-atom unit cell, 18 irreducible q-points): 45 s on 4 vCPUs (AMD EPYC).", "The learned potential PET-MAD, search for soft phonons and shears in small supercells, with nothing relaxed (8-atom unit cell, 18 irreducible q-points): 58 s on 4 vCPUs (AMD EPYC).", "r²SCAN single point, 3 runs (spin-polarised): from 29 s to 90 s (both of those: 8 atoms, 972 k-points) on 4 vCPUs, summing to 3.0 min.", "r²SCAN single point, 51 runs (spin-polarised): from 14 s (8 atoms, 1,536 k-points) to 3.2 min (24 atoms, 96 k-points, 532 eV cutoff) on 16 vCPUs, summing to 76 min.", "Together these used 21 vCPU-hours."]}}